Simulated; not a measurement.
{"formula": "InPSe2S2", "space_group": "P1", "property": "lattice thermal conductivity", "of": {"temperature_K": 300}, "method": {"name": "the phonons' Boltzmann equation with three-phonon, four-phonon and isotope scattering, and wave-like tunnelling between branches, on forces from r²SCAN+rVV10", "program": "The DFT code, phono3py 4.13 and FourPhonon 1.3, with our own scripts for the force constants", "known_error": "In our test of r²SCAN near 300 K on 44 crystals that are bonded in three dimensions, it lay typically 13% above single crystals' measured values and 50% above polycrystals', and one in ten was off by a factor of 2."}, "notes": ["Se and S are ordered here on sites with like surroundings, over which a real sample may mix them at random. The conductivity is the ordered model's. Scattering by disorder is left out, so the disordered alloy's may be several times lower, above all where it mixes unlike masses.", "The conductivity is a mean over directions, for the perfect lattice as it is at 0 K, whether or not that survives to this temperature.", "The force constants were fitted to the forces in 296 randomly displaced supercells, with Born charges found by perturbation theory with r²SCAN.", "The strongest bonds set the cubic forces' share, which says little of a loosely held atom.", "The carriers' medians are weighted by the heat that each mode carries, and that of the free path needn't be the product of the other two. These medians follow whichever modes still carry the heat, so more scattering can raise them.", "Branches are counted from the lowest at each wavevector.", "The phonons' mesh has 2,197 wavevectors, and a listed mode's share of the heat is that of all its equivalent wavevectors together. The modes nearest Γ also stand for the longer waves that the mesh misses, so their shares, and those of the lowest frequencies, depend on the mesh.", "Tunnelling between branches is in the conductivity, and is left out of the shares of the heat and of the medians.", "The grains' walls are taken to scatter every phonon. The values by axis within one grain include tunnelling.", "An element's sites are numbered in the order in which the structure lists them.", "Wavevectors q are in the reciprocal axes of the conventional cell.", "The remaining notes are on the crystal's structure and ground state.", "The gap in r²SCAN+rVV10 is typically 20 to 30% too narrow, by our tests."], "structure": {"cell": {"a": 5.8, "b": 5.795, "c": 6.107, "alpha": 117.2, "beta": 117.61, "gamma": 90.2}, "sites": [["In", "1a", 0, 0, 0], ["P", "1a", 0.7652, 0.2468, 0.4999], ["Se", "1a", 0.4376, 0.8716, 0.249], ["Se", "1a", 0.6257, 0.5631, 0.7462], ["S", "1a", 0.1092, 0.1698, 0.7384], ["S", "1a", 0.8394, 0.3673, 0.2664]], "relaxed_in": "r²SCAN+rVV10", "starting_structure": "a calculated one from the Open Quantum Materials Database"}, "values": {"conductivity_W_per_m_K": 3.0, "conductivity_by_axis_W_per_m_K": {"a": 2.6, "b": 2.6, "c": 3.2}, "principal_conductivities_W_per_m_K": [2.5, 2.6, 3.8], "isotopically_pure_conductivity_W_per_m_K": 3.0, "conductivity_in_100_nm_grains_W_per_m_K": 1.9, "conductivity_by_axis_within_one_100_nm_grain_W_per_m_K": {"a": 1.7, "b": 1.6, "c": 2.0}, "frequency_below_which_heat_is_carried_in_100_nm_grains_cm-1": {"50%": 39, "90%": 60}, "percent_of_heat_by_the_lowest_three_branches_in_100_nm_grains": 92, "lattice_thermal_diffusivity_mm2_per_s": 2.1, "isochoric_heat_capacity_MJ_per_m3_K": 1.42, "heat_carriers": {"median_free_path_nm": 45, "median_speed_km_per_s": 1.9, "median_lifetime_ps": 23, "percent_of_heat_capacity_that_carries_half_the_heat": 1.3}, "frequency_below_which_heat_is_carried_cm-1": {"50%": 34, "90%": 54}, "percent_of_heat_by_frequency_cm-1": {"0 to 10": 4, "10 to 20": 19, "20 to 30": 17, "30 to 40": 25, "40 to 50": 20, "50 to 60": 8, "60 to 70": 2, "over 70": 4}, "percent_of_heat_by_branch": {"1": 38, "2": 30, "3": 27, "4": 1, "5": 1, "6": 1, "7 to 18": 3}, "modes_that_carry_the_most_heat": [{"branch": 3, "at": "q = (0, 1/13, 0)", "equivalent_wavevectors": 2, "frequency_cm-1": 19, "speed_km_per_s": 3.6, "lifetime_ps": 79, "percent_of_heat": 1.5}, {"branch": 1, "at": "q = (1/13, 0, 0)", "equivalent_wavevectors": 2, "frequency_cm-1": 8, "speed_km_per_s": 2.0, "lifetime_ps": 210, "percent_of_heat": 1.3}, {"branch": 3, "at": "q = (1/13, 0, 0)", "equivalent_wavevectors": 2, "frequency_cm-1": 18, "speed_km_per_s": 3.4, "lifetime_ps": 70, "percent_of_heat": 1.2}, {"branch": 3, "at": "q = (0, 0, 1/13)", "equivalent_wavevectors": 2, "frequency_cm-1": 18, "speed_km_per_s": 3.4, "lifetime_ps": 74, "percent_of_heat": 1.2}, {"branch": 3, "at": "q = (0, 1/13, −1/13)", "equivalent_wavevectors": 2, "frequency_cm-1": 20, "speed_km_per_s": 3.8, "lifetime_ps": 55, "percent_of_heat": 1.2}, {"branch": 3, "at": "q = (1/13, 0, −1/13)", "equivalent_wavevectors": 2, "frequency_cm-1": 20, "speed_km_per_s": 3.9, "lifetime_ps": 48, "percent_of_heat": 1.1}, {"branch": 2, "at": "q = (0, 1/13, −1/13)", "equivalent_wavevectors": 2, "frequency_cm-1": 10, "speed_km_per_s": 2.1, "lifetime_ps": 150, "percent_of_heat": 1.0}, {"branch": 3, "at": "q = (1/13, 1/13, −1/13)", "equivalent_wavevectors": 2, "frequency_cm-1": 19, "speed_km_per_s": 3.0, "lifetime_ps": 77, "percent_of_heat": 1.0}], "heat_capacity_weighted_anharmonic_linewidth_percent_of_frequency": 1.3, "cubic_forces_at_classical_thermal_displacements_percent_of_harmonic": 17, "four_phonon_percent_of_heat_carrying_phonons_scattering": 13, "tunnelling_percent_of_conductivity": 1}, "ground_state": {"method": "r²SCAN+rVV10", "program": "dft", "energy_above_hull_meV_per_atom": 26, "magnetic_order": "none"}, "notes_on_the_results": {"notes": ["The direction of the lowest principal value lies 13° from b.", "The conductivity would be 18% higher without four-phonon scattering, and unchanged in the relaxation-time approximation.", "Our own correction for the longest sound waves, which phono3py's mesh samples poorly, gives 9% of the conductivity.", "By the fitted force constants, the lowest optical mode at Γ is 66 cm⁻¹, with 71% of its kinetic energy on Se (38% on Se2 and 34% on Se1), 15% on S and 13% on In; and the lowest mode of the waves that double the cell, at q = (0, 1/2, 1/2), is 33 cm⁻¹, with 46% of its kinetic energy on Se (24% on Se2 and 22% on Se1), 35% on In and 11% on S. Under 40 cm⁻¹ the fit can be off by tens of cm⁻¹, and can hide a weak instability. A mode can be low because its atoms are heavy, so these shares needn't show which atom is held most loosely.", "A separate calculation of its harmonic spectrum, by frozen waves, found no imaginary mode at its own wavevectors."]}, "run_times": {"this_property": ["Drawing of randomly displaced supercells: 1 s on 4 vCPUs (AMD EPYC).", "r²SCAN+rVV10 single point, 104 runs: from 6 s (30 atoms, 2×2×2 k-mesh) to 13 s (30 atoms, 16 k-points) on 16 vCPUs, summing to 16 min.", "r²SCAN+rVV10 single point, 196 runs: from 9 s (18 atoms, 12 k-points) to 24 s (24 atoms, 12 k-points) on 4 vCPUs (AMD EPYC), summing to 51 min.", "r²SCAN DFPT permittivity and Born charges with their ground state (6 atoms, 5×5×5 k-mesh, further k-points of its own for the field's response): 16 s on 16 vCPUs (AMD EPYC).", "phono3py and FourPhonon, phonon Boltzmann transport with three-phonon scattering and randomly sampled four-phonon processes, after a fit of force constants to given forces (6 atoms, 2,197 three-phonon q-points): 7.7 min on 16 vCPUs (Intel Xeon).", "Together these used 9.8 vCPU-hours."]}}